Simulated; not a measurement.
{"material": "amorphous SiO₂/largely crystalline HfO₂ with an oxide layer of 50% Lu and 50% Sr", "family": "dipole layers between amorphous silica and largely crystalline hafnia", "design": {"dopant": "Sr", "codopant": "Lu", "share": 50}, "added_cations_1e14_per_cm2": {"Lu": 3.63, "Sr": 3.63}, "method": "Learned potentials made this structure. NEP89 quenched the two films, and PET-MAD relaxed them, and then, with every mass set to 25 u, melted the middle of the stack at 5000 K, held it at 3200 K for 4.5 ps, cooled it to 1400 K in 9 ps and then to 100 K, and relaxed it. r²SCAN at 500 eV (PAW, Γ point, dipole correction) then relaxed it for up to 12 steps, towards 0.12 eV/Å. Atoms tagged 0 stayed where the potentials put them, and those tagged 2 moved as one body. The undoped stacks' and crystalline oxides' values were calculated beforehand in the DFT code, with the same PAW files. A threshold shift is the vacuum step of a blank, which is the same stack with a layer of HfO₂, less this stack's.", "check_against_measurements": "This method missed its check: for six elements, differences between mean shifts were 0.32 V off, where 0.25 was allowed and predicting no change gives 0.44. That supports a large change's direction, and not its size. The other quantities are unchecked. No measured shift was compared for Lu. Measured with Sr alone, in other stacks: the most negative of five caps of unknown dose (Kirsch et al., Applied Physics Letters, 2008), whose shifts were 0.25 to 0.6 V in size (Sivasubramani et al., VLSI Symposium 2007).", "limits": "There is no silicon channel, gate metal or fixed charge, and the layer was put at the interface by hand. The potentials have no explicit long-range electrostatics. PET-MAD's energies favour large dipoles more than r²SCAN's do, so it probably exaggerates differences between layers. The slab's free faces can set its gap. The melt's height is fixed by an assumed volume for each oxide, which the added thickness mostly repeats.", "note": "This is one small glass. Its step scatters from glass to glass by 0.6 to 1.2 V, depending on the layer, so only the mean of many is a prediction. A state's shares are as the DFT code divides it among the atoms, and another division would give other shares.", "zero_of_the_shifts": "The blank only adds HfO₂ to HfO₂, which should shift nothing, yet its vacuum step lies 0.26 ± 0.05 V from that of the stack with no layer, for an unknown cause. So the zero of these shifts is unsure by about that much, and those from the blank were mostly more negative than the measured ones.", "threshold_shift_of_all_cells_V": {"mean": -0.801, "standard_error": 0.08, "cells": 128, "mean_from_the_stack_with_no_layer": -0.537}, "r2SCAN": {"vacuum_step_hafnia_less_silica_eV": 0.206, "slab_gap_eV": 3.554, "highest_filled_state_shares": {"O": 0.88, "Si": 0.0, "Hf": 0.03, "Sr": 0.0, "Lu": 0.08}, "lowest_empty_state_shares": {"O": 0.68, "Si": 0.29, "Hf": 0.0, "Sr": 0.03, "Lu": 0.0}, "threshold_shift_V": -1.79, "largest_force_left_eV_per_angstrom": 0.097, "dopants": {"Lu": {"effective_coordination_number": 5.74, "oxygen_bond_angstrom": 2.204, "share_of_its_oxygens_on_Si": 0.42, "share_of_its_oxygens_on_Hf": 0.63}, "Sr": {"effective_coordination_number": 4.77, "oxygen_bond_angstrom": 2.523, "share_of_its_oxygens_on_Si": 0.8, "share_of_its_oxygens_on_Hf": 0.35}}, "Si_O_Si_bridges": 41, "oxygens_on_one_Si": 14, "O_O_bonds": 0}, "structure_from_the_learned_potentials": {"cell_angstrom": [10.5, 10.5, 29.0], "elements": "O O Si O O O O Si O O O Si O O O Si O Si Si O O O O O O O Si O Si Si O O O Si O O Si O Si O Si O O O O Si O O Si O Si O O O O Si O O Si O O Si Si O O Si Si O Si Si O O O Hf O Hf O Hf Hf Hf Hf Hf O O O O O Hf O O O O O O O Hf O Hf O Hf O Hf O O Hf O Hf O Hf O O O Hf O O O O Hf O O O O O Hf O Hf Hf O O O Hf O Hf O O O O Hf O Hf O O O O Sr O Sr O O O Sr O O Lu Lu O Sr Lu O O Lu O", "tags": "011101100111100111110100110110010101000001100110000011000111101100001101111222121222221211121211222122211122121111222122121211211211111122222121111111111111111111", "positions_angstrom": [[8.967, 6.445, 8.209], [2.192, 9.645, 14.764], [1.408, 4.409, 13.931], [5.093, 6.839, 9.682], [9.405, 0.626, 8.095], [0.307, 4.118, 12.655], [9.541, 4.817, 10.422], [9.169, 3.607, 6.34], [5.308, 5.463, 5.381], [7.296, 6.594, 13.657], [5.712, 4.929, 18.151], [7.718, 5.999, 15.154], [5.652, 7.731, 12.059], [7.286, 8.563, 7.972], [1.901, 3.538, 7.622], [8.197, 1.291, 11.127], [8.8, 10.404, 10.594], [1.968, 4.337, 9.011], [9.848, 10.236, 9.371], [0.79, 0.057, 9.917], [4.008, 9.13, 7.461], [3.585, 4.716, 9.276], [6.119, 5.39, 7.814], [0.86, 5.498, 8.882], [3.013, 9.535, 9.841], [9.287, 5.694, 15.184], [3.455, 10.267, 8.457], [5.742, 7.663, 18.378], [1.019, 10.074, 13.7], [6.698, 5.622, 6.262], [3.082, 10.198, 5.299], [4.677, 6.919, 14.432], [2.336, 0.606, 7.633], [6.058, 7.844, 10.526], [7.866, 4.524, 5.915], [10.325, 8.964, 13.711], [9.377, 0.523, 6.468], [7.292, 7.122, 5.906], [1.704, 3.716, 6.019], [3.676, 7.601, 5.166], [1.979, 0.696, 6.038], [0.358, 0.939, 14.272], [5.97, 9.388, 10.077], [3.804, 6.419, 7.346], [4.608, 0.813, 8.98], [5.673, 6.552, 13.198], [5.042, 0.676, 11.714], [8.884, 2.026, 6.016], [8.414, 7.812, 8.883], [9.402, 3.874, 7.925], [4.685, 5.792, 8.537], [0.396, 0.261, 5.89], [1.403, 3.478, 10.329], [5.209, 5.127, 12.638], [2.661, 4.949, 5.456], [9.754, 5.168, 8.83], [0.123, 4.007, 5.657], [7.582, 1.015, 12.607], [5.96, 1.078, 13.056], [9.401, 2.38, 11.13], [7.648, 7.452, 10.279], [7.172, 8.71, 6.338], [10.432, 3.635, 11.174], [2.779, 3.623, 13.595], [8.358, 9.813, 5.969], [4.127, 9.036, 5.845], [3.829, 6.07, 5.763], [2.122, 2.226, 5.462], [1.669, 9.463, 10.823], [5.623, 0.443, 10.205], [5.762, 9.239, 5.672], [9.737, 8.686, 8.952], [5.534, 2.574, 13.274], [3.88, 3.558, 17.981], [0.354, 4.503, 20.291], [3.887, 9.465, 22.299], [0.386, 5.583, 23.779], [2.134, 1.628, 23.403], [5.86, 0.804, 16.359], [7.383, 4.221, 22.31], [7.676, 8.313, 17.964], [2.136, 6.88, 23.407], [9.126, 5.631, 21.828], [7.388, 8.028, 23.834], [9.123, 0.38, 21.816], [0.385, 8.026, 23.83], [3.839, 4.846, 16.374], [0.385, 4.217, 22.305], [3.898, 10.034, 20.205], [0.587, 6.958, 19.715], [9.376, 9.638, 18.086], [5.638, 8.35, 22.019], [4.34, 2.258, 16.134], [2.134, 5.63, 21.824], [0.395, 9.616, 20.204], [0.16, 5.319, 16.704], [7.383, 2.776, 23.832], [7.385, 9.466, 22.3], [9.132, 3.104, 22.016], [9.22, 5.703, 19.667], [9.134, 8.35, 22.016], [0.384, 9.466, 22.301], [7.38, 0.334, 23.774], [7.684, 1.694, 19.488], [3.939, 8.705, 18.526], [1.522, 6.026, 13.949], [9.131, 1.63, 23.402], [5.634, 3.104, 22.018], [1.931, 0.622, 19.657], [5.637, 5.632, 21.826], [2.725, 1.946, 18.421], [1.084, 7.183, 16.712], [9.19, 0.403, 19.702], [5.128, 10.333, 18.042], [3.887, 0.331, 23.773], [2.137, 3.101, 22.013], [0.386, 2.774, 23.825], [0.428, 8.341, 18.322], [5.632, 0.381, 21.814], [3.886, 8.025, 23.83], [7.177, 9.736, 16.648], [2.136, 8.351, 22.015], [1.824, 4.698, 17.971], [5.637, 6.88, 23.412], [7.342, 2.006, 16.445], [5.817, 6.056, 19.772], [5.633, 1.626, 23.403], [3.751, 7.98, 16.718], [2.064, 9.648, 18.197], [0.377, 0.333, 23.772], [5.837, 0.7, 19.721], [9.334, 7.044, 17.942], [2.085, 5.546, 19.746], [0.867, 3.914, 15.391], [3.805, 4.366, 20.047], [7.322, 7.123, 16.276], [7.382, 5.584, 23.79], [9.134, 6.881, 23.412], [3.882, 2.773, 23.832], [3.885, 4.217, 22.306], [2.132, 0.378, 21.82], [0.213, 1.563, 19.355], [3.885, 5.583, 23.781], [7.303, 9.72, 20.012], [10.079, 6.942, 12.56], [7.607, 7.013, 19.788], [4.019, 3.351, 11.563], [6.595, 4.861, 15.451], [5.919, 0.191, 14.382], [1.816, 10.256, 12.251], [8.664, 10.482, 14.825], [7.42, 4.53, 20.153], [5.422, 2.367, 18.665], [2.531, 7.611, 15.078], [7.358, 3.351, 18.144], [6.881, 1.521, 10.151], [1.957, 1.492, 15.979], [4.742, 3.935, 14.688], [3.654, 6.992, 19.61], [9.272, 4.499, 17.971], [5.239, 6.446, 16.555], [1.075, 8.024, 11.045]]}, "structure_after_r2SCAN": {"cell_angstrom": [10.5, 10.5, 29.0], "elements": "O O Si O O O O Si O O O Si O O O Si O Si Si O O O O O O O Si O Si Si O O O Si O O Si O Si O Si O O O O Si O O Si O Si O O O O Si O O Si O O Si Si O O Si Si O Si Si O O O Hf O Hf O Hf Hf Hf Hf Hf O O O O O Hf O O O O O O O Hf O Hf O Hf O Hf O O Hf O Hf O Hf O O O Hf O O O O Hf O O O O O Hf O Hf Hf O O O Hf O Hf O O O O Hf O Hf O O O O Sr O Sr O O O Sr O O Lu Lu O Sr Lu O O Lu O", "tags": "011101100111100111110100110110010101000001100110000011000111101100001101111222121222221211121211222122211122121111222122121211211211111122222121111111111111111111", "positions_angstrom": [[8.967, 6.445, 8.209], [2.285, 9.903, 14.716], [1.427, 4.568, 13.921], [5.092, 6.862, 9.655], [9.405, 0.626, 8.095], [0.334, 4.235, 12.645], [9.53, 4.831, 10.412], [9.169, 3.607, 6.34], [5.308, 5.463, 5.381], [7.297, 6.76, 13.608], [5.769, 5.173, 18.102], [7.751, 6.184, 15.106], [5.618, 7.846, 12.013], [7.286, 8.563, 7.972], [1.901, 3.538, 7.622], [8.225, 1.336, 11.115], [8.83, 10.434, 10.618], [1.964, 4.338, 9.013], [9.853, 10.243, 9.377], [0.8, 0.103, 9.876], [4.008, 9.13, 7.461], [3.585, 4.718, 9.26], [6.119, 5.39, 7.814], [0.86, 5.498, 8.882], [3.007, 9.535, 9.829], [9.328, 5.923, 15.092], [3.455, 10.267, 8.457], [5.801, 7.912, 18.316], [1.097, 10.307, 13.662], [6.698, 5.622, 6.262], [3.082, 10.198, 5.299], [4.69, 7.085, 14.391], [2.336, 0.606, 7.633], [6.051, 7.887, 10.49], [7.866, 4.524, 5.915], [10.405, 9.2, 13.734], [9.377, 0.523, 6.468], [7.292, 7.122, 5.906], [1.704, 3.716, 6.019], [3.676, 7.601, 5.166], [1.979, 0.696, 6.038], [0.463, 1.202, 14.174], [5.989, 9.42, 10.012], [3.804, 6.419, 7.346], [4.608, 0.813, 8.98], [5.676, 6.69, 13.166], [5.081, 0.709, 11.688], [8.884, 2.026, 6.016], [8.414, 7.812, 8.883], [9.402, 3.874, 7.925], [4.685, 5.792, 8.537], [0.396, 0.261, 5.89], [1.406, 3.498, 10.333], [5.223, 5.252, 12.628], [2.661, 4.949, 5.456], [9.754, 5.168, 8.83], [0.123, 4.007, 5.657], [7.592, 1.118, 12.593], [5.966, 1.171, 13.024], [9.438, 2.414, 11.136], [7.637, 7.464, 10.268], [7.172, 8.71, 6.338], [10.443, 3.69, 11.194], [2.801, 3.778, 13.606], [8.358, 9.813, 5.969], [4.127, 9.036, 5.845], [3.829, 6.07, 5.763], [2.122, 2.226, 5.462], [1.678, 9.544, 10.829], [5.652, 0.471, 10.182], [5.762, 9.239, 5.672], [9.731, 8.695, 8.952], [5.528, 2.671, 13.205], [3.951, 3.779, 17.961], [0.416, 4.763, 20.218], [3.951, 9.733, 22.231], [0.449, 5.852, 23.711], [2.198, 1.897, 23.334], [5.918, 0.987, 16.304], [7.446, 4.489, 22.241], [7.744, 8.536, 17.884], [2.199, 7.149, 23.339], [9.189, 5.899, 21.759], [7.451, 8.297, 23.766], [9.187, 0.649, 21.748], [0.449, 8.295, 23.762], [3.9, 5.014, 16.321], [0.448, 4.486, 22.236], [3.963, 10.282, 20.134], [0.664, 7.221, 19.631], [9.437, 9.886, 17.998], [5.702, 8.619, 21.95], [4.412, 2.424, 16.07], [2.198, 5.898, 21.756], [0.456, 9.868, 20.13], [0.218, 5.572, 16.654], [7.446, 3.044, 23.764], [7.448, 9.735, 22.231], [9.195, 3.373, 21.947], [9.278, 5.942, 19.601], [9.198, 8.619, 21.947], [0.447, 9.734, 22.232], [7.443, 0.602, 23.705], [7.762, 1.929, 19.37], [4.002, 8.939, 18.47], [1.54, 6.183, 13.924], [9.194, 1.898, 23.333], [5.697, 3.372, 21.95], [1.991, 0.857, 19.595], [5.7, 5.901, 21.757], [2.789, 2.189, 18.371], [1.097, 7.458, 16.601], [9.261, 0.648, 19.627], [5.204, 10.553, 17.985], [3.95, 0.599, 23.704], [2.2, 3.37, 21.944], [0.449, 3.042, 23.756], [0.486, 8.599, 18.239], [5.696, 0.65, 21.746], [3.949, 8.294, 23.761], [7.252, 9.933, 16.558], [2.199, 8.619, 21.947], [1.856, 5.002, 17.89], [5.7, 7.148, 23.344], [7.404, 2.198, 16.355], [5.889, 6.312, 19.712], [5.696, 1.895, 23.334], [3.76, 8.17, 16.68], [2.131, 9.892, 18.13], [0.44, 0.602, 23.704], [5.915, 0.933, 19.659], [9.405, 7.276, 17.874], [2.14, 5.805, 19.68], [0.859, 4.087, 15.368], [3.846, 4.598, 19.974], [7.355, 7.302, 16.226], [7.445, 5.852, 23.721], [9.197, 7.15, 23.343], [3.945, 3.042, 23.763], [3.949, 4.486, 22.238], [2.196, 0.647, 21.751], [0.281, 1.797, 19.253], [3.948, 5.852, 23.713], [7.375, 9.969, 19.946], [10.039, 7.12, 12.681], [7.676, 7.264, 19.719], [3.998, 3.464, 11.576], [6.662, 5.017, 15.411], [5.904, 0.31, 14.355], [1.871, 10.418, 12.194], [8.778, 10.832, 14.851], [7.491, 4.777, 20.077], [5.493, 2.6, 18.604], [2.563, 7.836, 15.01], [7.414, 3.6, 18.047], [6.925, 1.534, 10.107], [2.033, 1.752, 15.926], [4.814, 4.081, 14.656], [3.737, 7.234, 19.566], [9.32, 4.744, 17.89], [5.264, 6.658, 16.516], [1.032, 8.14, 11.104]]}, "run_times": ["melt and quench of 2 cells with the learned potential PET-MAD, 64 runs (162 atoms): 1,963 to 6,374 s each on 4 vCPUs (AMD EPYC, Intel Xeon).", "r²SCAN relaxation, 128 runs (162 atoms): 132 to 959 s each on 16 vCPUs (AMD EPYC, Intel Xeon).", "HSE06 single point, 4 runs (162 atoms): 443 to 1,154 s each on 16 vCPUs (AMD EPYC, Intel Xeon)."]}